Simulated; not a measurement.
{"series": "Ions by the loss of Cl from MoClX2, in the gas", "what_changes": "the ligand X", "about": "These values are gathered from the members' own records, and the series may have further members that aren't given here. A pair of members is compared in the methods that have both. The methods disagree on it if two put it in opposite orders, each by more than any stated margin, and it's otherwise too close to tell if one is within that margin. Signs are counted likewise. A percentage is null where the mean size is within the margin. Agreement between methods doesn't show that they're right.", "quantities": [{"quantity": "the threshold at 0 K of dissociative attachment, with the electron on what is lost, in eV", "methods_and_checks": ["A threshold is the least energy that an electron has to bring for the parts at rest, with no barrier or resonance calculated, and a negative one means that the step gives out energy. Single points in PySCF, in a triple-zeta basis with diffuse functions (quadruple zeta for CCSD(T)), on ωB97X-D3(BJ) structures, with a shared spin–orbit shift and, unless the value is vertical, zero-point energy. A member may never have been made. Each ion has the lowest form that any start reached. Other isomers weren't searched for, and may lie lower. Thresholds of attachment aren't checked against measurements."], "members": [{"member": "e⁻ + MoCp2Cl → MoCp2 + Cl⁻ (X = Cp)", "ωB97M-V": -0.09, "PBE0-D3(BJ)": -0.06, "r²SCAN-D4": -0.01, "B2GP-PLYP-D3(BJ)": 0.13}, {"member": "e⁻ + MoH2Cl → MoH2 + Cl⁻ (X = H)", "ωB97M-V": 0.39, "PBE0-D3(BJ)": 0.39, "r²SCAN-D4": 0.44, "B2GP-PLYP-D3(BJ)": 0.47, "CCSD(T)": 0.39}, {"member": "e⁻ + MoF2Cl → MoF2 + Cl⁻ (X = F)", "ωB97M-V": 0.58, "PBE0-D3(BJ)": 0.63, "r²SCAN-D4": 0.64, "B2GP-PLYP-D3(BJ)": 0.65, "CCSD(T)": 0.59}, {"member": "e⁻ + MoClBr2 → MoBr2 + Cl⁻ (X = Br)", "ωB97M-V": 0.3, "PBE0-D3(BJ)": 0.4, "r²SCAN-D4": 0.45, "B2GP-PLYP-D3(BJ)": 0.47, "CCSD(T)": 0.37}], "agreement": {"margin": 0.05, "all methods": {"on_each_member's_sign": {"agree": 3, "disagree": 1}, "on_each_pair's_order": {"agree": 5, "disagree": 0, "too_close_to_tell": 1}}, "PBE0-D3(BJ) against ωB97M-V": {"on_each_member's_sign": {"agree": 4, "disagree": 0}, "on_each_pair's_order": {"agree": 5, "disagree": 0, "too_close_to_tell": 1}, "mean_difference": 0.045, "mean_absolute_difference_as_percent_of_the_mean_size": 13.2, "mean_absolute_difference_in_changes_between_members_as_percent_of_their_mean_size": 15.2}, "r²SCAN-D4 against ωB97M-V": {"on_each_member's_sign": {"agree": 3, "disagree": 0, "too_close_to_tell": 1}, "on_each_pair's_order": {"agree": 5, "disagree": 0, "too_close_to_tell": 1}, "mean_difference": 0.085, "mean_absolute_difference_as_percent_of_the_mean_size": 25.0, "mean_absolute_difference_in_changes_between_members_as_percent_of_their_mean_size": 15.2}, "B2GP-PLYP-D3(BJ) against ωB97M-V": {"on_each_member's_sign": {"agree": 3, "disagree": 1}, "on_each_pair's_order": {"agree": 5, "disagree": 0, "too_close_to_tell": 1}, "mean_difference": 0.135, "mean_absolute_difference_as_percent_of_the_mean_size": 39.7, "mean_absolute_difference_in_changes_between_members_as_percent_of_their_mean_size": 25.7}, "CCSD(T) against ωB97M-V": {"on_each_member's_sign": {"agree": 3, "disagree": 0}, "on_each_pair's_order": {"agree": 2, "disagree": 0, "too_close_to_tell": 1}, "mean_difference": 0.0267, "mean_absolute_difference_as_percent_of_the_mean_size": 6.3, "mean_absolute_difference_in_changes_between_members_as_percent_of_their_mean_size": 25.0}}}, {"quantity": "the threshold at 0 K of dissociative ionisation, in eV", "methods_and_checks": ["A threshold is the least energy that an electron has to bring for the parts at rest, with no barrier or resonance calculated, and a negative one means that the step gives out energy. Single points in PySCF, in a triple-zeta basis with diffuse functions (quadruple zeta for CCSD(T)), on ωB97X-D3(BJ) structures, with a shared spin–orbit shift and, unless the value is vertical, zero-point energy. A member may never have been made. Each ion has the lowest form that any start reached. Other isomers weren't searched for, and may lie lower. The check that follows covers only the members that are marked as within it. On 16 measured thresholds of dissociative ionisation (of halomethanes, three hydrides and three carbonyls), ωB97M-V is off by a mean of 0.25 eV (2.1%), which passes the limit of 3% that was set beforehand, as do its trends."], "members": [{"member": "e⁻ + MoCp2Cl → MoCp2⁺ + Cl + 2 e⁻ (X = Cp)", "ωB97M-V": 9.35, "PBE0-D3(BJ)": 9.26, "r²SCAN-D4": 9.4, "B2GP-PLYP-D3(BJ)": 9.54}, {"member": "e⁻ + MoH2Cl → MoH2⁺ (rearranged) + Cl + 2 e⁻ (X = H)", "note": "MoH2⁺ has 1 new H–H contact at a bonding distance (0.77 Å). So this value isn't comparable with an intact ion's.", "ωB97M-V": 10.97, "PBE0-D3(BJ)": 11.03, "r²SCAN-D4": 11.34, "B2GP-PLYP-D3(BJ)": 10.94, "CCSD(T)": 10.93}, {"member": "e⁻ + MoF2Cl → MoF2⁺ + Cl + 2 e⁻ (X = F)", "ωB97M-V": 12.84, "PBE0-D3(BJ)": 12.93, "r²SCAN-D4": 13.1, "B2GP-PLYP-D3(BJ)": 12.91, "CCSD(T)": 12.96}, {"member": "e⁻ + MoClBr2 → MoBr2⁺ + Cl + 2 e⁻ (X = Br)", "ωB97M-V": 12.43, "PBE0-D3(BJ)": 12.34, "r²SCAN-D4": 12.32, "B2GP-PLYP-D3(BJ)": 12.3, "CCSD(T)": 12.32}], "agreement": {"margin": 0.05, "all methods": {"on_each_member's_sign": {"agree": 4, "disagree": 0}, "on_each_pair's_order": {"agree": 6, "disagree": 0}}, "PBE0-D3(BJ) against ωB97M-V": {"on_each_member's_sign": {"agree": 4, "disagree": 0}, "on_each_pair's_order": {"agree": 6, "disagree": 0}, "mean_difference": -0.0075, "mean_absolute_difference_as_percent_of_the_mean_size": 0.7, "mean_absolute_difference_in_changes_between_members_as_percent_of_their_mean_size": 5.8}, "r²SCAN-D4 against ωB97M-V": {"on_each_member's_sign": {"agree": 4, "disagree": 0}, "on_each_pair's_order": {"agree": 6, "disagree": 0}, "mean_difference": 0.143, "mean_absolute_difference_as_percent_of_the_mean_size": 1.7, "mean_absolute_difference_in_changes_between_members_as_percent_of_their_mean_size": 13.8}, "B2GP-PLYP-D3(BJ) against ωB97M-V": {"on_each_member's_sign": {"agree": 4, "disagree": 0}, "on_each_pair's_order": {"agree": 6, "disagree": 0}, "mean_difference": 0.025, "mean_absolute_difference_as_percent_of_the_mean_size": 0.9, "mean_absolute_difference_in_changes_between_members_as_percent_of_their_mean_size": 8.9}, "CCSD(T) against ωB97M-V": {"on_each_member's_sign": {"agree": 3, "disagree": 0}, "on_each_pair's_order": {"agree": 3, "disagree": 0}, "mean_difference": -0.01, "mean_absolute_difference_as_percent_of_the_mean_size": 0.7, "mean_absolute_difference_in_changes_between_members_as_percent_of_their_mean_size": 12.3}}}, {"quantity": "the threshold at 0 K of dissociative attachment, with the electron on what remains, in eV", "methods_and_checks": ["A threshold is the least energy that an electron has to bring for the parts at rest, with no barrier or resonance calculated, and a negative one means that the step gives out energy. Single points in PySCF, in a triple-zeta basis with diffuse functions (quadruple zeta for CCSD(T)), on ωB97X-D3(BJ) structures, with a shared spin–orbit shift and, unless the value is vertical, zero-point energy. A member may never have been made. Each ion has the lowest form that any start reached. Other isomers weren't searched for, and may lie lower. Thresholds of attachment aren't checked against measurements."], "members": [{"member": "e⁻ + MoCp2Cl → MoCp2⁻ + Cl (X = Cp)", "ωB97M-V": 3.04, "PBE0-D3(BJ)": 2.97, "r²SCAN-D4": 3.06, "B2GP-PLYP-D3(BJ)": 2.87}, {"member": "e⁻ + MoH2Cl → MoH2⁻ + Cl (X = H)", "ωB97M-V": 2.96, "PBE0-D3(BJ)": 2.92, "r²SCAN-D4": 3.04, "B2GP-PLYP-D3(BJ)": 3.04, "CCSD(T)": 2.84}, {"member": "e⁻ + MoF2Cl → MoF2⁻ + Cl (X = F)", "note": "The quartet of MoF2⁻ lies too close to its sextet to be sure of its spin.", "ωB97M-V": 2.88, "PBE0-D3(BJ)": 2.76, "r²SCAN-D4": 2.88, "B2GP-PLYP-D3(BJ)": 2.8, "CCSD(T)": 2.69}, {"member": "e⁻ + MoClBr2 → MoBr2⁻ + Cl (X = Br)", "ωB97M-V": 1.3, "PBE0-D3(BJ)": 1.33, "r²SCAN-D4": 1.48, "B2GP-PLYP-D3(BJ)": 1.42, "CCSD(T)": 1.21}], "agreement": {"margin": 0.05, "all methods": {"on_each_member's_sign": {"agree": 4, "disagree": 0}, "on_each_pair's_order": {"agree": 5, "disagree": 1}}, "PBE0-D3(BJ) against ωB97M-V": {"on_each_member's_sign": {"agree": 4, "disagree": 0}, "on_each_pair's_order": {"agree": 5, "disagree": 0, "too_close_to_tell": 1}, "mean_difference": -0.05, "mean_absolute_difference_as_percent_of_the_mean_size": 2.6, "mean_absolute_difference_in_changes_between_members_as_percent_of_their_mean_size": 9.1}, "r²SCAN-D4 against ωB97M-V": {"on_each_member's_sign": {"agree": 4, "disagree": 0}, "on_each_pair's_order": {"agree": 5, "disagree": 0, "too_close_to_tell": 1}, "mean_difference": 0.07, "mean_absolute_difference_as_percent_of_the_mean_size": 2.8, "mean_absolute_difference_in_changes_between_members_as_percent_of_their_mean_size": 11.3}, "B2GP-PLYP-D3(BJ) against ωB97M-V": {"on_each_member's_sign": {"agree": 4, "disagree": 0}, "on_each_pair's_order": {"agree": 5, "disagree": 1}, "mean_difference": -0.0125, "mean_absolute_difference_as_percent_of_the_mean_size": 4.4, "mean_absolute_difference_in_changes_between_members_as_percent_of_their_mean_size": 19.4}, "CCSD(T) against ωB97M-V": {"on_each_member's_sign": {"agree": 3, "disagree": 0}, "on_each_pair's_order": {"agree": 3, "disagree": 0}, "mean_difference": -0.133, "mean_absolute_difference_as_percent_of_the_mean_size": 5.6, "mean_absolute_difference_in_changes_between_members_as_percent_of_their_mean_size": 6.0}}}]}